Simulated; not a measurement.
{"formula": "TlEuS2", "space_group": "R-3m", "property": "Bader charges", "method": {"name": "r²SCAN+rVV10, with Bader's analysis of the density", "program": "our DFT code", "known_error": "In our tests on over 100 crystals, our DFT code's and VASP's mean charges of an element differed by 0.01 e in the median, and by about 0.3 e at most, in perchlorates, where our DFT code's match a calculation with all the electrons."}, "notes": ["A Bader charge is not an oxidation state: in a salt it's usually smaller, and in an alloy it also counts how the atoms share the space.", "Our own script averages the atoms' charges, and gives any maximum of the density on a bond between two like atoms of a non-metal or metalloid to those atoms.", "Electrons between the atoms, as in an electride, count as an atom's unless the density has a maximum there.", "The values leave out spin–orbit coupling.", "The remaining notes are on the crystal's structure and ground state.", "r²SCAN can make the volume of a compound of divalent Eu 5% too small. It also binds trivalent Eu too weakly, by about 0.6 eV for each Eu atom beyond its usual error, in our test against measurement."], "caution": "The crystal's structure or ground state is in some doubt; see the notes after the results.", "values": {"mean_charges_e": {"Tl": 0.62, "Eu": 1.72, "S": -1.17}, "mean_basin_volumes_Å3": {"Tl": 29.1, "Eu": 18.1, "S": 29.5}}, "structure": {"cell": {"a": 4.145, "c": 21.399}, "sites": [["Tl", "3a", 0, 0, 0], ["Eu", "3b", 0, 0, 0.5], ["S", "6c", 0, 0, 0.2362]], "relaxed_in": "r²SCAN+rVV10", "starting_structure": "a calculated one from the Materials Project"}, "ground_state": {"method": "r²SCAN+rVV10", "program": "our DFT code", "energy_above_hull_meV_per_atom": 34, "magnetic_order": "antiferromagnetic"}, "notes_on_the_results": {"notes": ["The remaining notes are on the crystal's structure and ground state.", "Its Eu has a moment of about 6 μB, which marks it as trivalent, or nearly so. The real trivalent ion has no moment in its ground state, since its orbital moment, which is left out here, cancels its spin. r²SCAN+rVV10 also puts its one empty majority-spin 4f level at or just above the Fermi level, which closes any real gap or makes it far too narrow.", "r²SCAN puts europium's filled 4f states too high, which often closes a gap. In that functional the crystal's electrons nearly fill whole bands, so the real one may well be a semiconductor.", "r²SCAN+rVV10 can choose the wrong magnetic order in a metal."]}, "run_times": {"this_property": ["Our DFT code, r²SCAN+rVV10 single point with Bader charges (8 atoms, 1,024 k-points, spin-polarised): 33 s on 16 vCPUs (AMD EPYC)."]}}